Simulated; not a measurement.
{"formula": "SrYAuTe2S", "space_group": "Cmcm", "property": "electric field gradients and quadrupole couplings", "method": {"name": "r²SCAN+rVV10", "program": "dft", "known_error": "These runs use's own PAW data, which differ from the ground state's."}, "notes": ["The gradients are for atoms at rest. Vzz is the tensor's principal value of largest size. A coupling is the size of eQVzz/h, for the isotope's tabulated quadrupole moment Q (Stone, IAEA, INDC(NDS)-0833, 2021).", "Spin–orbit coupling is left out, which can move the gradients at and beside Au and Te. In our tests it moved some heavy elements' by next to nothing, and Bi's in Bi₂Se₃ by over half.", "The remaining notes are on the crystal's structure and ground state.", "Without spin–orbit coupling, a narrow gap in r²SCAN+rVV10 of a compound of Sb, Te, Hg or Tl can be too wide as well as too narrow."], "caution": "Some of these results are doubtful; see the notes after them.", "values": {"sites": {"Sr": {"Vzz_1e21_V_per_m2": -0.82, "asymmetry": 0.81, "isotope": "87Sr", "quadrupole_coupling_size_MHz": 6.03, "highest_NQR_line_MHz": 0.95}, "Y": {"Vzz_1e21_V_per_m2": -1.86, "asymmetry": 0.43}, "Au": {"Vzz_1e21_V_per_m2": -2.82, "asymmetry": 0.08, "Vzz_axis": "along c", "isotope": "197Au", "quadrupole_coupling_size_MHz": 37.3, "highest_NQR_line_MHz": 18.7}, "Te": {"Vzz_1e21_V_per_m2": 24.8, "asymmetry": 0.01}, "S": {"Vzz_1e21_V_per_m2": 6.84, "asymmetry": 0.84, "isotope": "33S", "quadrupole_coupling_size_MHz": 11.5, "highest_NQR_line_MHz": 6.37}}}, "structure": {"cell": {"a": 4.285, "b": 14.453, "c": 10.531}, "sites": [["Sr", "4c", 0, 0.273, 0.25], ["Y", "4a", 0, 0, 0], ["Au", "4c", 0, 0.5203, 0.25], ["Te", "8f", 0, 0.3512, 0.5578], ["S", "4c", 0, 0.9234, 0.25]], "relaxed_in": "r²SCAN+rVV10", "starting_structure": "a calculated one from the Open Quantum Materials Database"}, "ground_state": {"method": "r²SCAN+rVV10", "program": "dft", "energy_above_hull_meV_per_atom": 98, "magnetic_order": "none"}, "notes_on_the_results": {"notes": ["By Löwdin's projections in the DFT code, Au's d orbitals hold 9.73 electrons, and dxy + dx²−y² − (dxz + dyz)/2 − dz² is +0.01, with z along the axis of Vzz. These counts move charge from anions to cations, so they compare only between sites with like neighbours, and to about 0.03 electron. A positive imbalance makes Vzz more positive, but uneven p orbitals, which aren't counted, often outweigh it.", "The gradient at Au is less sure than the known error says. Those of linear gold(I) were 11 to 38% too small, and those of square-planar gold(III) up to 1.9 mm/s off, most of all where the measured one is near zero.", "Where the asymmetry is near 1, Vzz's sign and axis say little."]}, "run_times": {"this_property": ["r²SCAN+rVV10 single point with electric field gradients (12 atoms, 144 k-points): 21 s on 4 vCPUs (Intel Xeon).", "r²SCAN+rVV10 single point (12 atoms, 144 k-points): 44 s on 4 vCPUs (AMD EPYC).", "Together these used 4.3 vCPU-minutes."]}}